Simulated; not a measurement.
{"formula": "Fr2LiCeI6", "space_group": "Fm-3m", "property": "magnetic ground state among collinear orders", "method": {"name": "r²SCAN+U (U = 1 eV on Ce)", "program": "dft", "known_error": "On oxides and halides of Ce and uranium we have tested it on only two measured magnets, which are too few to give its error."}, "notes": ["The moments are spins alone, and a site's is that within a sphere whose radius is about 0.4 of its atom's shortest bond.", "The values with spin–orbit coupling rest on a further run, with no atom moved and the spins started along c. All the others leave it out. A small change in Ce's spin doesn't show that the coupling matters little.", "Nearly all the compounds of Fr from which the hull is built are copies of like elements' compounds, so a missing competing phase is likelier than usual.", "The electrons with a U may settle in several states, and this is the lowest that a search found in this cell. The moment on Ce is the spin alone, without the orbital moment, which opposes the spin and is usually larger.", "In our tests on UO₂, CeO₂ and CeF₃, the gap in r²SCAN+U was about 1 to 3 eV too narrow (against the measured gaps in Chen and Kaltsoyannis, J. Phys. Chem. C 126, 11426, 2022; Lukens et al., Chemical Science, 2023; and Itoh et al., Journal of Luminescence, 2009)."], "caution": "Some of these results are doubtful; see the notes after them.", "structure": {"cell": {"a": 12.239}, "sites": [["Fr", "8c", 0.25, 0.25, 0.25], ["Li", "4a", 0, 0, 0], ["Ce", "4b", 0.5, 0.5, 0.5], ["I", "24e", 0.2446, 0, 0]], "relaxed_in": "r²SCAN+U (U = 1 eV on Ce)", "starting_structure": "a guess, made by putting other elements into another crystal's structure, with its cell estimated from like compounds, by learned potentials and a fit to DFT's volumes"}, "values": {"magnetic_order": "ferromagnetic", "kind_of_order_is_decided_in_this_method": false, "net_moment_μB_per_formula_unit": 1.0, "magnetisation_T": 0.025, "site_moments_μB": {"Ce": 1.03}, "with_spin_orbit": {"sizes_of_spin_moments_μB": {"Ce": 1.02}, "net_spin_moment_μB_per_formula_unit": 0.99}, "without_it_on_the_same_k_points": {"sizes_of_spin_moments_μB": {"Ce": 1.03}, "net_spin_moment_μB_per_formula_unit": 1.0}, "list_of_orders": [{"order": "spins opposed in half of the Ce–Ce pairs at 8.65 Å", "energy_meV_per_magnetic_atom": -0.1}, {"order": "spins opposed in 2/3 of the Ce–Ce pairs at 8.65 Å", "energy_meV_per_magnetic_atom": -0.1}, {"order": "parallel spins", "energy_meV_per_magnetic_atom": 0}, {"order": "no moments", "energy_meV_per_magnetic_atom": 986}]}, "ground_state": {"method": "r²SCAN+U", "program": "dft", "energy_above_hull_meV_per_atom": 0}, "notes_on_the_results": {"notes": ["By their coarse meshes of k-points, the list's energies can be several meV off.", "The competing phase LiI in space group P6_3mc has its ions in tetrahedra, and isn't the usual form, which is rock salt.", "The magnetic order is undecided, since the lowest states are too close to rank with confidence. One of them has opposed spins and no net moment, and the values are for another. The spins lie 8.7 Å or more apart and hardly couple, so they would be paramagnetic at all but the lowest temperatures.", "No state is clearly lower than this one, of those found from four collinear starts. The list's distances and energies, per Ce, are from rougher runs with fewer k-points, on the structure relaxed from parallel spins. With the full k-points, and relaxed only where that promised a gain, the best other state lies 0.1 meV per Ce lower. That is so slight that parallel spins are shown by convention. In the list, the state at +986 is a metal."]}}